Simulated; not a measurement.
{"formula": "ZnInF3", "space_group": "Cmcm", "property": "spin–orbit splittings at the band edges", "method": {"name": "r²SCAN with spin–orbit coupling", "program": "dft", "known_error": "In our tests on 11 semiconductors with no atom heavier than tellurium, r²SCAN's split-off energies were typically 5% under the measured ones (in Carrier and Wei, arXiv:cond-mat/0403409), while its gaps are usually too narrow, and its spin splittings have had only one test against measurement (Sakano et al., arXiv:1205.3005)."}, "notes": ["The bands, and so the gap, were made self-consistent with spin–orbit coupling, with no atom moved.", "The crystal has an inversion, which with time reversal keeps every level twofold, so no band's spins are split.", "Coordinates of k are in the reciprocal axes of the conventional cell."], "caution": "The crystal's structure or ground state is in some doubt; see the notes after the results.", "values": {"r²SCAN_gap_without_the_coupling_eV": 0.44, "r²SCAN_gap_with_the_coupling_eV": 0.41, "valence_top_at": "near k = (0.52, 0.01, 0.01)", "conduction_bottom_at": "near k = (0.49, 0.37, 0.28)", "valence_spin_splitting_meV": 0, "valence_spin_splitting_coefficient_α_eV_Å": 0, "conduction_spin_splitting_meV": 0, "conduction_spin_splitting_coefficient_α_eV_Å": 0}, "structure": {"cell": {"a": 3.033, "b": 12.036, "c": 7.933}, "sites": [["Zn", "4a", 0, 0, 0], ["In", "4c", 0, 0.2834, 0.25], ["F", "4c", 0, 0.9673, 0.25], ["F", "8f", 0, 0.3876, 0.514]], "relaxed_in": "r²SCAN+rVV10", "starting_structure": "a calculated one from the Alexandria database"}, "ground_state": {"method": "r²SCAN+rVV10", "program": "dft", "energy_above_hull_meV_per_atom": 62, "magnetic_order": "none"}, "notes_on_the_results": {"notes": ["Without the coupling, neither edge is a threefold level that lies clear of the other bands, so no split-off energy is given.", "The remaining notes are on the crystal's structure and ground state.", "In r²SCAN+rVV10, a gap as narrow as this crystal's is often half the real one, or less."]}, "run_times": {"this_property": ["r²SCAN single point, 2 runs (10 atoms): 8 s (81 k-points) and 12 s (270 k-points) on 4 vCPUs (AMD EPYC).", "r²SCAN single point with band energies (10 atoms, 160 k-points, bands at 182 k-points): 8 s on 16 vCPUs (AMD EPYC).", "r²SCAN single point with band energies, 5 runs (10 atoms, 160 k-points): from 8 s (bands at 19 k-points) to 13 s (bands at 30 k-points) on 4 vCPUs (AMD EPYC), summing to 54 s.", "r²SCAN+SOC single point with band energies (10 atoms, 120 k-points, with a search for the band edges over many further k-points): 17 s on 16 vCPUs (AMD EPYC).", "Together these used 12 vCPU-minutes."]}}